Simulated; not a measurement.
{"formula": "BaMgSi2", "space_group": "Pnma", "property": "Bader charges", "method": {"name": "r²SCAN, with Bader's analysis of the density", "program": "our DFT code", "known_error": "In our tests on over 100 crystals, our DFT code's and VASP's mean charges of an element differed by 0.01 e in the median, and by about 0.3 e at most, in perchlorates, where our DFT code's match a calculation with all the electrons."}, "notes": ["Sites are numbered by element in the order of the structure's list, and are given only where an element's atoms differ by 0.05 e or more.", "A Bader charge is not an oxidation state: in a salt it's usually smaller, and in an alloy it also counts how the atoms share the space.", "Our own script averages the atoms' charges, and gives any maximum of the density on a bond between two like atoms of a non-metal or metalloid to those atoms.", "Electrons between the atoms, as in an electride, count as an atom's unless the density has a maximum there."], "structure": {"cell": {"a": 14.944, "b": 4.548, "c": 11.614}, "sites": [["Ba", "4c", 0.0619, 0.25, 0.244], ["Ba", "4c", 0.3033, 0.25, 0.4869], ["Mg", "4c", 0.0602, 0.25, 0.5607], ["Mg", "4c", 0.3149, 0.25, 0.1903], ["Si", "4c", 0.0282, 0.25, 0.9678], ["Si", "4c", 0.1093, 0.25, 0.7936], ["Si", "4c", 0.2738, 0.25, 0.7871], ["Si", "4c", 0.3701, 0.25, 0.9608]], "relaxed_in": "r²SCAN", "starting_structure": "a calculated one from the Alexandria database"}, "values": {"mean_charges_e": {"Ba": 1.18, "Mg": 1.49, "Si": -1.33}, "charges_of_unlike_sites_e": {"Si1": -0.66, "Si2": -1.38, "Si3": -1.19, "Si4": -2.11}, "mean_basin_volumes_Å3": {"Ba": 27.3, "Mg": 7.9, "Si": 31.7}}, "ground_state": {"method": "r²SCAN", "program": "our DFT code", "energy_above_hull_meV_per_atom": 8, "magnetic_order": "none"}, "run_times": {"this_property": ["Our DFT code, r²SCAN single point with Bader charges (32 atoms, 144 k-points): 40 s on 16 vCPUs (AMD EPYC)."]}}